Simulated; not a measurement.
{"formula": "RbMnICl2", "space_group": "P2_1/m", "property": "orbital make-up of the electronic states", "method": {"name": "r²SCAN+U+rVV10 (U = 1.7 eV on Mn), with Löwdin's projections of the states", "program": "our DFT code", "known_error": "In our tests on eleven compounds of Cr to Ni, VASP's U, which acts on other orbitals than our DFT code's, gave the d states 1 to 9 points more of the valence edge, in one made the lowest empty state another band's, and moved the d states' centre up by up to 0.4 eV and the anion's p down by up to 0.6 in the five where those were compared, while another choice of orbitals often changes a share by 10 to 60% of itself."}, "notes": ["Our DFT code projects the states on free atoms' orbitals, made orthogonal by Löwdin's method, and our own script averages over energy, so counts and shares are approximate.", "A shell's centre is the mean energy of the middle 80% of its filled states, over all its element's atoms, and its marks are the means around their 10% and 90% points. Its count includes its share of the bonds, so a formally empty shell has one too.", "Energies are from the valence-band top, and states are counted down to −12 eV, or −17 for Rb 4p, I 5p and Cl 3p. A shell may have gaps between its marks, so its centre is a mean and needn't be a level. Weight in a distant band can pull a mark far out, and the centre too.", "The U lowers the filled states of the shell that it acts on and raises the empty ones, so these figures depend on its size.", "The shares of the highest filled and the lowest empty state are means over any states that are degenerate with them. Those within 0.3 eV can differ, since a flatter band nearby can outweigh that state.", "The rest of the states lies in shells that aren't named, such as most elements' outer s, or in no orbital, as between the atoms. Most metals' empty p shells aren't projected on, so their neighbours' counts and shares take in part of that weight.", "These states are calculated without spin–orbit coupling, which would split I 5p and Rb 4p.", "The remaining notes are on the crystal's structure and ground state.", "In our tests on five chlorides and bromides, the gap in r²SCAN with a U was up to 1.5 eV too narrow.", "With spin–orbit coupling a gap in r²SCAN+U+rVV10 is usually too narrow, so it needn't be nearer the real one than the gap without.", "r²SCAN+U+rVV10 can choose the wrong magnetic order, or give one to a crystal that really has none."], "caution": "The crystal's structure or ground state is in some doubt; see the notes after the results.", "structure": {"cell": {"a": 8.569, "b": 5.311, "c": 7.451, "beta": 93.36}, "sites": [["Rb", "2e", 0.1645, 0.25, 0.2742], ["Mn", "2e", 0.4489, 0.25, 0.813], ["I", "2e", 0.131, 0.25, 0.7684], ["Cl", "2e", 0.5321, 0.25, 0.1337], ["Cl", "2e", 0.6443, 0.25, 0.6094]], "relaxed_in": "r²SCAN+U+rVV10 (U = 1.7 eV on Mn)", "starting_structure": "a calculated one from the Alexandria database"}, "values": {"filled_shells": {"Rb 4p": {"electrons_per_atom": 6.0, "centre_eV": -9.14, "lower_mark_eV": -9.2, "upper_mark_eV": -9.1}, "Mn 3d": {"electrons_per_atom": 5.2, "centre_eV": -2.74, "lower_mark_eV": -3.8, "upper_mark_eV": -0.6}, "I 5p": {"electrons_per_atom": 5.6, "centre_eV": -0.63, "lower_mark_eV": -1.9, "upper_mark_eV": -0.1}, "Cl 3p": {"electrons_per_atom": 5.7, "centre_eV": -1.95, "lower_mark_eV": -3.8, "upper_mark_eV": -0.6}}, "shares_within_0.3_eV_of_the_valence_band_top_percent": {"I 5p": 70, "Cl 3p": 18, "Mn 3d": 10, "the rest": 2}, "shares_within_0.3_eV_of_the_conduction_band_bottom_percent": {"Mn 3d": 84, "Cl 3p": 2, "I 5p": 1, "the rest": 12}, "shares_of_the_highest_filled_state_percent": {"I 5p": 53, "Cl 3p": 28, "Mn 3d": 16, "the rest": 2}, "shares_of_the_lowest_empty_state_percent": {"Mn 3d": 82, "Cl 3p": 2, "I 5p": 1, "the rest": 15}}, "ground_state": {"method": "r²SCAN+U+rVV10", "program": "our DFT code", "energy_above_hull_meV_per_atom": 64, "magnetic_order": "antiferromagnetic"}, "notes_on_the_results": {"notes": ["The highest energy at which Rb 4p holds most of the states is −9.05 eV, and the next band begins 4.65 eV above that.", "The remaining notes are on the crystal's structure and ground state.", "The crystal's relaxation moved far from the starting structure."]}, "run_times": {"this_property": ["Our DFT code, r²SCAN+U+rVV10 single point with density of states (20 atoms, 4×4×4 k-mesh, 8×8×8 k-mesh for the density of states, spin-polarised): 4.5 min on 16 vCPUs (AMD EPYC)."]}}